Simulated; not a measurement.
{"series": "On YF₃(010) with one added YF₃ unit, one Y atom takes 1 of an anionic ligand in exchange for the surface's halide", "what_changes": "the ligand", "about": "These values are gathered from the members' own records, and the series may have further members that aren't given here. A pair of members is compared in the methods that have both. The methods disagree on it if two put it in opposite orders, each by more than any stated margin, and it's otherwise too close to tell if one is within that margin. Signs are counted likewise. A percentage is null where the mean size is within the margin. Agreement between methods doesn't show that they're right.", "quantities": [{"quantity": "the energy to take up the last ligand from its acid, in eV", "methods_and_checks": ["A model of a step in thermal atomic layer etching. Materials and reagents are varied systematically, so this pair needn't be a known or workable etch. Each value is the energy of its equation's right side less the left, so a large positive one is a very unfavourable step. What isn't in square brackets is a gas. Each gas is the one written molecule, though some would condense or form dimers, as those of Al and Ga do strongly. Plane-wave PAW DFT, with no zero-point terms. Learned potentials proposed the structures, r²SCAN+rVV10 converged them, and any other method is a single point on those. RPBE has no dispersion term, so can put a state that dispersion binds, as it does a large adsorbed molecule, far too high. This sort missed our check against the temperatures at which chlorosilanes and TiCl₄ begin to etch fluoride powders, which tests only an order. Over 17 cases, the energy of an atom's whole removal from one flat face in r²SCAN+rVV10 put 28 of 38 like pairs (74%) in the measured order, where the mark was 75% and chance gives 50%. Those cases rest on seven slabs, and no other ligand or sort of surface was tested. With two or more ligands on the atom, one search alone can miss a far lower form. "], "members": [{"member": "CH₃", "note": "[surface] + CH₄ → [Y with 1 CH₃] + HF.", "r²SCAN+rVV10": 2.8, "HSE06-D3(BJ)": 2.66, "rev-vdW-DF2": 2.75, "RPBE": 2.7, "ωB97M-V": 2.72}, {"member": "Cl", "note": "[surface] + HCl → [Y with 1 Cl] + HF.", "r²SCAN+rVV10": 0.03, "HSE06-D3(BJ)": -0.03, "rev-vdW-DF2": 0.11, "RPBE": 0.15, "ωB97M-V": 0.02}, {"member": "acac", "note": "[surface] + Hacac → [Y with 1 acac] + HF. acac is acetylacetonate.", "r²SCAN+rVV10": -0.47, "HSE06-D3(BJ)": -0.48, "rev-vdW-DF2": -0.33, "RPBE": 0.03, "ωB97M-V": -0.55}, {"member": "hfac", "note": "[surface] + Hhfac → [Y with 1 hfac] + HF. hfac is hexafluoroacetylacetonate.", "r²SCAN+rVV10": -0.57, "HSE06-D3(BJ)": -0.56, "rev-vdW-DF2": -0.4, "RPBE": -0.02, "ωB97M-V": -0.62}], "agreement": {"margin": 0.03, "all methods but RPBE": {"on_each_member's_sign": {"agree": 3, "disagree": 0, "too_close_to_tell": 1}, "on_each_pair's_order": {"agree": 6, "disagree": 0}}, "all methods": {"on_each_member's_sign": {"agree": 1, "disagree": 0, "too_close_to_tell": 3}, "on_each_pair's_order": {"agree": 6, "disagree": 0}}, "HSE06-D3(BJ) against r²SCAN+rVV10": {"on_each_member's_sign": {"agree": 3, "disagree": 0, "too_close_to_tell": 1}, "on_each_pair's_order": {"agree": 6, "disagree": 0}, "mean_difference": -0.05, "mean_absolute_difference_as_percent_of_the_mean_size": 5.7, "mean_absolute_difference_in_changes_between_members_as_percent_of_their_mean_size": 4.7}, "rev-vdW-DF2 against r²SCAN+rVV10": {"on_each_member's_sign": {"agree": 3, "disagree": 0, "too_close_to_tell": 1}, "on_each_pair's_order": {"agree": 6, "disagree": 0}, "mean_difference": 0.085, "mean_absolute_difference_as_percent_of_the_mean_size": 11.4, "mean_absolute_difference_in_changes_between_members_as_percent_of_their_mean_size": 6.8}, "ωB97M-V against r²SCAN+rVV10": {"on_each_member's_sign": {"agree": 3, "disagree": 0, "too_close_to_tell": 1}, "on_each_pair's_order": {"agree": 6, "disagree": 0}, "mean_difference": -0.055, "mean_absolute_difference_as_percent_of_the_mean_size": 5.7, "mean_absolute_difference_in_changes_between_members_as_percent_of_their_mean_size": 2.3}, "RPBE against r²SCAN+rVV10": {"on_each_member's_sign": {"agree": 1, "disagree": 0, "too_close_to_tell": 3}, "on_each_pair's_order": {"agree": 6, "disagree": 0}, "mean_difference": 0.268, "mean_absolute_difference_as_percent_of_the_mean_size": 32.8, "mean_absolute_difference_in_changes_between_members_as_percent_of_their_mean_size": 22.0}}}, {"quantity": "the energy for the atom to leave with its ligands, in eV", "methods_and_checks": ["A model of a step in thermal atomic layer etching. Materials and reagents are varied systematically, so this pair needn't be a known or workable etch. Each value is the energy of its equation's right side less the left, so a large positive one is a very unfavourable step. What isn't in square brackets is a gas. Each gas is the one written molecule, though some would condense or form dimers, as those of Al and Ga do strongly. Plane-wave PAW DFT, with no zero-point terms. Learned potentials proposed the structures, r²SCAN+rVV10 converged them, and any other method is a single point on those. RPBE has no dispersion term, so can put a state that dispersion binds, as it does a large adsorbed molecule, far too high. This sort missed our check against the temperatures at which chlorosilanes and TiCl₄ begin to etch fluoride powders, which tests only an order. Over 17 cases, the energy of an atom's whole removal from one flat face in r²SCAN+rVV10 put 28 of 38 like pairs (74%) in the measured order, where the mark was 75% and chance gives 50%. Those cases rest on seven slabs, and no other ligand or sort of surface was tested. With two or more ligands on the atom, one search alone can miss a far lower form. "], "members": [{"member": "CH₃", "note": "[Y with 1 CH₃] → [vacancy] + YF₂(CH₃).", "r²SCAN+rVV10": 3.43, "HSE06-D3(BJ)": 3.29, "rev-vdW-DF2": 2.92, "RPBE": 1.86, "ωB97M-V": 3.39}, {"member": "Cl", "note": "[Y with 1 Cl] → [vacancy] + YF₂Cl.", "r²SCAN+rVV10": 3.46, "HSE06-D3(BJ)": 3.31, "rev-vdW-DF2": 2.96, "RPBE": 1.81, "ωB97M-V": 3.39}, {"member": "acac", "note": "[Y with 1 acac] → [vacancy] + YF₂(acac).", "r²SCAN+rVV10": 3.14, "HSE06-D3(BJ)": 2.95, "rev-vdW-DF2": 2.58, "RPBE": 1.27, "ωB97M-V": 3.08}, {"member": "hfac", "note": "[Y with 1 hfac] → [vacancy] + YF₂(hfac).", "r²SCAN+rVV10": 3.26, "HSE06-D3(BJ)": 3.06, "rev-vdW-DF2": 2.67, "RPBE": 1.34, "ωB97M-V": 3.2}], "agreement": {"margin": 0.03, "all methods but RPBE": {"on_each_member's_sign": {"agree": 4, "disagree": 0}, "on_each_pair's_order": {"agree": 5, "disagree": 0, "too_close_to_tell": 1}}, "all methods": {"on_each_member's_sign": {"agree": 4, "disagree": 0}, "on_each_pair's_order": {"agree": 5, "disagree": 1}}, "HSE06-D3(BJ) against r²SCAN+rVV10": {"on_each_member's_sign": {"agree": 4, "disagree": 0}, "on_each_pair's_order": {"agree": 5, "disagree": 0, "too_close_to_tell": 1}, "mean_difference": -0.17, "mean_absolute_difference_as_percent_of_the_mean_size": 5.1, "mean_absolute_difference_in_changes_between_members_as_percent_of_their_mean_size": 19.5}, "rev-vdW-DF2 against r²SCAN+rVV10": {"on_each_member's_sign": {"agree": 4, "disagree": 0}, "on_each_pair's_order": {"agree": 5, "disagree": 0, "too_close_to_tell": 1}, "mean_difference": -0.54, "mean_absolute_difference_as_percent_of_the_mean_size": 16.3, "mean_absolute_difference_in_changes_between_members_as_percent_of_their_mean_size": 28.3}, "ωB97M-V against r²SCAN+rVV10": {"on_each_member's_sign": {"agree": 4, "disagree": 0}, "on_each_pair's_order": {"agree": 5, "disagree": 0, "too_close_to_tell": 1}, "mean_difference": -0.0575, "mean_absolute_difference_as_percent_of_the_mean_size": 1.7, "mean_absolute_difference_in_changes_between_members_as_percent_of_their_mean_size": 8.0}, "RPBE against r²SCAN+rVV10": {"on_each_member's_sign": {"agree": 4, "disagree": 0}, "on_each_pair's_order": {"agree": 5, "disagree": 0, "too_close_to_tell": 1}, "mean_difference": -1.75, "mean_absolute_difference_as_percent_of_the_mean_size": 52.7, "mean_absolute_difference_in_changes_between_members_as_percent_of_their_mean_size": 112.4}}}, {"quantity": "the energy of the whole removal from this site, in eV", "methods_and_checks": ["A model of a step in thermal atomic layer etching. Materials and reagents are varied systematically, so this pair needn't be a known or workable etch. Each value is the energy of its equation's right side less the left, so a large positive one is a very unfavourable step. What isn't in square brackets is a gas. Each gas is the one written molecule, though some would condense or form dimers, as those of Al and Ga do strongly. Plane-wave PAW DFT, with no zero-point terms. Learned potentials proposed the structures, r²SCAN+rVV10 converged them, and any other method is a single point on those. RPBE has no dispersion term, so can put a state that dispersion binds, as it does a large adsorbed molecule, far too high. This sort missed our check against the temperatures at which chlorosilanes and TiCl₄ begin to etch fluoride powders, which tests only an order. Over 17 cases, the energy of an atom's whole removal from one flat face in r²SCAN+rVV10 put 28 of 38 like pairs (74%) in the measured order, where the mark was 75% and chance gives 50%. Those cases rest on seven slabs, and no other ligand or sort of surface was tested. With two or more ligands on the atom, one search alone can miss a far lower form. "], "members": [{"member": "CH₃", "note": "[surface] + CH₄ → [vacancy] + YF₂(CH₃) + HF.", "r²SCAN+rVV10": 6.23, "HSE06-D3(BJ)": 5.95, "rev-vdW-DF2": 5.67, "RPBE": 4.56, "ωB97M-V": 6.11}, {"member": "Cl", "note": "[surface] + HCl → [vacancy] + YF₂Cl + HF.", "r²SCAN+rVV10": 3.49, "HSE06-D3(BJ)": 3.27, "rev-vdW-DF2": 3.07, "RPBE": 1.96, "ωB97M-V": 3.41}, {"member": "acac", "note": "[surface] + Hacac → [vacancy] + YF₂(acac) + HF.", "r²SCAN+rVV10": 2.67, "HSE06-D3(BJ)": 2.47, "rev-vdW-DF2": 2.25, "RPBE": 1.3, "ωB97M-V": 2.53}, {"member": "hfac", "note": "[surface] + Hhfac → [vacancy] + YF₂(hfac) + HF.", "r²SCAN+rVV10": 2.68, "HSE06-D3(BJ)": 2.5, "rev-vdW-DF2": 2.27, "RPBE": 1.32, "ωB97M-V": 2.57}], "agreement": {"margin": 0.03, "all methods but RPBE": {"on_each_member's_sign": {"agree": 4, "disagree": 0}, "on_each_pair's_order": {"agree": 5, "disagree": 0, "too_close_to_tell": 1}}, "all methods": {"on_each_member's_sign": {"agree": 4, "disagree": 0}, "on_each_pair's_order": {"agree": 5, "disagree": 0, "too_close_to_tell": 1}}, "HSE06-D3(BJ) against r²SCAN+rVV10": {"on_each_member's_sign": {"agree": 4, "disagree": 0}, "on_each_pair's_order": {"agree": 5, "disagree": 0, "too_close_to_tell": 1}, "mean_difference": -0.22, "mean_absolute_difference_as_percent_of_the_mean_size": 5.8, "mean_absolute_difference_in_changes_between_members_as_percent_of_their_mean_size": 2.8}, "rev-vdW-DF2 against r²SCAN+rVV10": {"on_each_member's_sign": {"agree": 4, "disagree": 0}, "on_each_pair's_order": {"agree": 5, "disagree": 0, "too_close_to_tell": 1}, "mean_difference": -0.453, "mean_absolute_difference_as_percent_of_the_mean_size": 12.0, "mean_absolute_difference_in_changes_between_members_as_percent_of_their_mean_size": 3.9}, "ωB97M-V against r²SCAN+rVV10": {"on_each_member's_sign": {"agree": 4, "disagree": 0}, "on_each_pair's_order": {"agree": 5, "disagree": 0, "too_close_to_tell": 1}, "mean_difference": -0.113, "mean_absolute_difference_as_percent_of_the_mean_size": 3.0, "mean_absolute_difference_in_changes_between_members_as_percent_of_their_mean_size": 1.7}, "RPBE against r²SCAN+rVV10": {"on_each_member's_sign": {"agree": 4, "disagree": 0}, "on_each_pair's_order": {"agree": 5, "disagree": 0, "too_close_to_tell": 1}, "mean_difference": -1.48, "mean_absolute_difference_as_percent_of_the_mean_size": 39.3, "mean_absolute_difference_in_changes_between_members_as_percent_of_their_mean_size": 9.5}}}, {"quantity": "the energy of the whole removal from the bulk crystal, in eV", "methods_and_checks": ["A model of a step in thermal atomic layer etching. Materials and reagents are varied systematically, so this pair needn't be a known or workable etch. Each value is the energy of its equation's right side less the left, so a large positive one is a very unfavourable step. What isn't in square brackets is a gas. Each gas is the one written molecule, though some would condense or form dimers, as those of Al and Ga do strongly. Plane-wave PAW DFT, with no zero-point terms. Learned potentials proposed the structures, r²SCAN+rVV10 converged them, and any other method is a single point on those. RPBE has no dispersion term, so can put a state that dispersion binds, as it does a large adsorbed molecule, far too high. This sort missed our check against the temperatures at which chlorosilanes and TiCl₄ begin to etch fluoride powders, which tests only an order. Over 17 cases, the energy of an atom's whole removal from one flat face in r²SCAN+rVV10 put 28 of 38 like pairs (74%) in the measured order, where the mark was 75% and chance gives 50%. Those cases rest on seven slabs, and no other ligand or sort of surface was tested. With two or more ligands on the atom, one search alone can miss a far lower form. "], "members": [{"member": "CH₃", "note": "[Y's share of the crystal] + CH₄ → YF₂(CH₃) + HF.", "r²SCAN+rVV10": 7.55, "HSE06-D3(BJ)": 7.12, "rev-vdW-DF2": 6.79, "RPBE": 5.27, "ωB97M-V": 7.51}, {"member": "Cl", "note": "[Y's share of the crystal] + HCl → YF₂Cl + HF.", "r²SCAN+rVV10": 4.81, "HSE06-D3(BJ)": 4.44, "rev-vdW-DF2": 4.19, "RPBE": 2.67, "ωB97M-V": 4.81}, {"member": "acac", "note": "[Y's share of the crystal] + Hacac → YF₂(acac) + HF.", "r²SCAN+rVV10": 3.99, "HSE06-D3(BJ)": 3.64, "rev-vdW-DF2": 3.37, "RPBE": 2.01, "ωB97M-V": 3.93}, {"member": "hfac", "note": "[Y's share of the crystal] + Hhfac → YF₂(hfac) + HF.", "r²SCAN+rVV10": 4.01, "HSE06-D3(BJ)": 3.67, "rev-vdW-DF2": 3.39, "RPBE": 2.02, "ωB97M-V": 3.98}], "agreement": {"margin": 0.03, "all methods but RPBE": {"on_each_member's_sign": {"agree": 4, "disagree": 0}, "on_each_pair's_order": {"agree": 5, "disagree": 0, "too_close_to_tell": 1}}, "all methods": {"on_each_member's_sign": {"agree": 4, "disagree": 0}, "on_each_pair's_order": {"agree": 5, "disagree": 0, "too_close_to_tell": 1}}, "HSE06-D3(BJ) against r²SCAN+rVV10": {"on_each_member's_sign": {"agree": 4, "disagree": 0}, "on_each_pair's_order": {"agree": 5, "disagree": 0, "too_close_to_tell": 1}, "mean_difference": -0.372, "mean_absolute_difference_as_percent_of_the_mean_size": 7.3, "mean_absolute_difference_in_changes_between_members_as_percent_of_their_mean_size": 2.5}, "rev-vdW-DF2 against r²SCAN+rVV10": {"on_each_member's_sign": {"agree": 4, "disagree": 0}, "on_each_pair's_order": {"agree": 5, "disagree": 0, "too_close_to_tell": 1}, "mean_difference": -0.655, "mean_absolute_difference_as_percent_of_the_mean_size": 12.9, "mean_absolute_difference_in_changes_between_members_as_percent_of_their_mean_size": 3.7}, "ωB97M-V against r²SCAN+rVV10": {"on_each_member's_sign": {"agree": 4, "disagree": 0}, "on_each_pair's_order": {"agree": 5, "disagree": 0, "too_close_to_tell": 1}, "mean_difference": -0.0325, "mean_absolute_difference_as_percent_of_the_mean_size": 0.6, "mean_absolute_difference_in_changes_between_members_as_percent_of_their_mean_size": 1.7}, "RPBE against r²SCAN+rVV10": {"on_each_member's_sign": {"agree": 4, "disagree": 0}, "on_each_pair's_order": {"agree": 5, "disagree": 0, "too_close_to_tell": 1}, "mean_difference": -2.1, "mean_absolute_difference_as_percent_of_the_mean_size": 41.2, "mean_absolute_difference_in_changes_between_members_as_percent_of_their_mean_size": 9.1}}}]}